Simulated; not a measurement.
{"formula": "TlTi2(PO4)3", "space_group": "R-3c", "property": "electric field gradients and quadrupole couplings", "method": {"name": "r²SCAN", "program": "dft", "known_error": "In our tests on 74 crystals, 83 quadrupole couplings of various elements lay typically 10% from the measured ones, and within 25% four times in five, though small ones can be far off."}, "notes": ["The gradients are for atoms at rest. Vzz is the tensor's principal value of largest size. A coupling is the size of eQVzz/h, for the isotope's tabulated quadrupole moment Q (Stone, IAEA, INDC(NDS)-0833, 2021). A site's number counts its element's sites in the structure's order.", "Spin–orbit coupling is left out, which can move the gradients at and beside Tl. In our tests it moved some heavy elements' by next to nothing, and Bi's in Bi₂Se₃ by over half.", "We haven't compared a gradient at Tl with measurement, so the known error doesn't cover it.", "The remaining notes are on the crystal's structure and ground state.", "In a wide-gap oxide of Ti, V, Nb, Ta, Mo or W, the gap in r²SCAN is typically 0 to 15% below the measured edge of absorption, by our tests."], "structure": {"cell": {"a": 8.349, "c": 23.611}, "sites": [["Tl", "6b", 0, 0, 0], ["Ti", "12c", 0, 0, 0.1512], ["P", "18e", 0.2801, 0, 0.25], ["O", "36f", 0.0311, 0.2004, 0.8984], ["O", "36f", 0.0635, 0.2113, 0.1993]], "relaxed_in": "r²SCAN", "starting_structure": "a calculated one from the Materials Cloud three-dimensional crystals database, as copied in the data set Massive Atomic Diversity"}, "values": {"sites": {"Tl": {"Vzz_1e21_V_per_m2": -13.3, "asymmetry": 0.0}, "Ti": {"Vzz_1e21_V_per_m2": -0.84, "asymmetry": 0.0, "Vzz_axis": "along c", "isotope": "49Ti", "quadrupole_coupling_size_MHz": 5.03, "highest_NQR_line_MHz": 1.08}, "P": {"Vzz_1e21_V_per_m2": -0.71, "asymmetry": 0.73}, "O1": {"Vzz_1e21_V_per_m2": 9.63, "asymmetry": 0.14, "isotope": "17O", "quadrupole_coupling_size_MHz": 5.96, "highest_NQR_line_MHz": 1.78}, "O2": {"Vzz_1e21_V_per_m2": 9.34, "asymmetry": 0.1, "isotope": "17O", "quadrupole_coupling_size_MHz": 5.78, "highest_NQR_line_MHz": 1.73}}}, "ground_state": {"method": "r²SCAN", "program": "dft", "energy_above_hull_meV_per_atom": 0, "magnetic_order": "none"}, "run_times": {"this_property": ["r²SCAN single point with electric field gradients (36 atoms, 108 k-points): 12 s on 16 vCPUs (AMD EPYC)."]}}